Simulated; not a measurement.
{"formula": "Mg2Hg2RuO6", "space_group": "C2/m", "property": "relaxed structure and formation energy", "method": {"name": "r²SCAN", "program": "dft", "known_error": "On oxides and halides in our tests, it missed measured formation enthalpies by 0.07 eV per atom and volumes by 1% on average. Its competing phases and elements may have used any of our builds. Put on one zero, their energies agreed within 0.13 meV per atom in nine of ten, but about one magnetic run in fifty ended in another state."}, "notes": ["A learned potential took the relaxation's first steps, and DFT finished it. No distortion of lower symmetry was looked for, except any that an order of spins or orbitals brings, so the crystal may be unstable against one.", "The values with spin–orbit coupling rest on a further run, with no atom moved and the spins started along c. All the others leave it out.", "The hull is built from a list of measured and predicted phases of these elements, in the same method. Most of those were relaxed by a learned potential and then loosely by DFT, which in a few left the potential's cell as it was.", "In our tests the cohesive energies of 22 transition metals missed by 0.4 eV per atom on average, and a compound carries its elements' errors in proportion.", "A label such as O1 counts that element's sites, in the structure's order.", "Our list of phases has no other structure of this formula, so none was compared.", "Its gap is called direct or indirect in the zone of the magnetic cell, which is twice as large as the crystal's primitive cell and folds its bands.", "The magnetic orders were compared without spin–orbit coupling, which is strong on Ru, and can change which is lowest.", "r²SCAN can choose the wrong magnetic order, or give one to a crystal that really has none."], "caution": "Some of these results are doubtful; see the notes after them.", "values": {"formation_energy_eV_per_atom": -1.51, "energy_above_hull_meV_per_atom": 44, "cohesive_energy_eV_per_atom": 4.03, "band_gap_eV": 0.83, "gap_is_direct": false, "least_direct_gap_eV": 0.92, "density_g_per_cm3": 7.19, "volume_Å3_per_atom": 13.58, "magnetic_order": "antiferromagnetic", "kind_of_order_is_decided_in_this_method": true, "net_moment_μB_per_formula_unit": 0.0, "formation_energy_with_spin_orbit_eV_per_atom": -1.517, "band_gap_with_spin_orbit_eV": 0.84, "dimensions_of_bonding": 3, "is_polar": false, "nearest_neighbours_Å": {"Ru–O": 1.91, "Hg–O": 2.0, "Mg–O": 2.06}, "neighbours": {"Mg": "6 O (2 at 2.06 and 4 at 2.11 Å) [MgO₆ octahedron, angles 79 to 103°]", "Hg": "2 O at 2.00 Å (178° apart)", "Ru": "6 O (2 at 1.91 and 4 at 2.05 Å) [RuO₆ octahedron, angles 82 to 98°]", "O1": "1 Ru at 1.91 Å and 2 Mg at 2.06 Å", "O2": "1 Hg at 2.00 Å, 1 Ru at 2.05 Å and 2 Mg at 2.11 Å"}, "shortest_distances_of_other_pairs_Å": {"Mg–Mg": 2.97, "Hg–Hg": 3.05, "Mg–Ru": 3.05, "Hg–Ru": 3.4, "Mg–Hg": 3.46}, "lowest_mixture_of_other_formulas": [{"formula": "MgHgO2", "space_group": "R-3m", "share_of_atoms": 0.727, "formation_energy_eV_per_atom": -1.69, "structure_is_by_analogy": true}, {"formula": "RuO2", "space_group": "P4_2/mnm", "share_of_atoms": 0.273, "formation_energy_eV_per_atom": -1.193, "structure_is_from": "the Materials Project"}], "energy_above_that_mixture_meV_per_atom": 44}, "structure": {"cell": {"a": 5.327, "b": 9.326, "c": 6.071, "beta": 97.95}, "sites": [["Mg", "4g", 0, 0.341, 0], ["Hg", "4h", 0, 0.1634, 0.5], ["Ru", "2a", 0, 0, 0], ["O", "4i", 0.3328, 0, 0.1652], ["O", "8j", 0.1294, 0.1667, 0.8252]], "relaxed_in": "r²SCAN", "before_relaxation": {"source": "a calculated one from the Alexandria database", "space_group": "C2/m", "cell": {"a": 5.405, "b": 9.443, "c": 6.319, "beta": 101.55}, "sites": [["Mg", "4g", 0, 0.3404, 0], ["Hg", "4h", 0, 0.1626, 0.5], ["Ru", "2a", 0, 0, 0], ["O", "4i", 0.3445, 0, 0.1601], ["O", "8j", 0.1162, 0.1658, 0.8293]]}}, "notes_on_the_results": {"notes": ["Through its 6 O, Mg shares edges with 3 Mg and 3 Ru. Through its 6 O, Ru shares edges with 6 Mg. That count leaves out Hg.", "The formation energy is relative to hcp Mg, solid Hg, hcp Ru and O₂ molecules.", "Without a U, the gap in r²SCAN of a compound with moments on an open d shell can be several times too narrow."]}, "run_times": {"relaxation_and_ground_state": ["The learned potential PET-MAD, first guess at the structure, which DFT may not use (11 atoms): 14 s on 4 vCPUs (AMD EPYC).", "r²SCAN single point, 5 runs (11 atoms): from 11 s (120 k-points, spin-polarised, light settings) to 22 s (144 k-points, spin-polarised, light settings) on 4 vCPUs (Intel Xeon), summing to 81 s.", "r²SCAN single point, 9 runs (spin-polarised): from 7 s (11 atoms, 180 k-points, light settings) to 32 s (22 atoms, 144 k-points) on 16 vCPUs, summing to 2.2 min.", "r²SCAN relaxation (11 atoms, 120 k-points, spin-polarised, 8 steps): 17 s on 16 vCPUs (Intel Xeon).", "r²SCAN single point with band energies, 3 runs (22 atoms, spin-polarised): from 18 s (48 k-points, bands at 14 k-points) to 90 s (144 k-points, bands at 243 k-points) on 16 vCPUs (Intel Xeon), summing to 2.5 min.", "r²SCAN+SOC single point with band energies (22 atoms, 48 k-points, bands at 14 k-points): 55 s on 16 vCPUs (Intel Xeon).", "Together these used 1.7 vCPU-hours."]}}